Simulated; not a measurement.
{"property": "binding energies and charge levels of a defect pair", "host": "monoclinic HfO₂", "formula": "HfO2", "space_group": "P2_1/c", "defect": "In on a site of Hf next to N on a site of O", "symbol": "In_Hf–N_O", "method": "The defects' values and the gaps are calculated by DFT, and not measured. The main ones are the hybrid HSE06's, with PBE0's and r²SCAN's beside them where those were obtained. The program is the DFT code, a plane-wave PAW code, at 420 eV, with one mean-value k-point in each supercell. In every functional the cell is held at r²SCAN's lattice, and the host's sites and the distances between them are r²SCAN's. At each charge r²SCAN relaxed many starts in the small cell (sites, bonds made or broken, spins and random moves), and the best of those in the main cell. HSE06 then relaxed the best few at the charges that might be stable, with further starts where a carrier might settle on one atom. PBE0, whose gap is wider, relaxed HSE06's lowest states again. Charged cells have Kumagai and Oba's correction (Phys. Rev. B 89, 195205), by our own code, with the static permittivity. Band edges are the perfect crystal's in the same functional, a hybrid's from a coarse mesh plus r²SCAN's change to a fine one, and they aren't shifted to the measured gap. As a check of the size, r²SCAN's lowest structures were relaxed again in the large cell. There is no spin–orbit coupling, dispersion term or vibrational energy. Each run's spin is collinear and fixed. Open shells with no net spin were tried only on dangling bonds in a covalent crystal, or where some moments had turned over by themselves. Holes on separate anions were mostly tried only with parallel spins, so their net spin is undecided.", "known_error": "Against 60 measured levels of pairs, most of them in Si and none a deep one in an oxide, this method's HSE06 missed by 0.09 eV on average and by at most 0.42, so close levels or spins may be in the wrong order, and 14 of the 60 came out metastable or at or beyond a band's edge. Against 18 measured binding energies HSE06 missed by 0.21 eV on average and by at most 0.74, nearly always binding too strongly. Other functionals' values weren't checked against measurements. Levels in wide-gap oxides and nitrides are probably less sure, since they move with the share of exact exchange. The large cell moved about 95% of r²SCAN's levels and bindings by 0.09 eV or less, though it tends to move a layered host's further. Searching 61 defects again, with three times the random moves, found a lower state in HSE06 for 5 of them, by 0.2 to 0.5 eV, and at 7 of 183 stable charges.", "definitions": "The two parts are nearest neighbours of their kinds of site, and an interstitial lies beside its partner or on an atom beside it. A binding energy is the separate parts' energy less the pair's, so it's positive where they attract. At a fixed charge the parts share it in the cheapest way that their counted states allow, which may leave a hole (h⁺) or an electron (e⁻) to the crystal. At a given Fermi level each has its own stable charge, and electrons come and go at that level. A neutral defect is the lowest of its neutral state and its charged ones with their carriers given to the crystal, at the band's edge or self-trapped. Each charge has the lowest sites, shape and spin that were found for it, so a level may join states on unlike sites. Levels are thermodynamic. Stable charges, structures and unlabelled values are HSE06's. A level at or just beyond an edge is of a localised state, and may lie inside the real gap, above all where HSE06's is too narrow. Another functional's values are for the same charges, from its own valence band, and may lie outside its own gap. They're left out where no such state was obtained in it, or its lowest isn't counted. A state isn't counted if a carrier has over 30% of its weight spread on the far half of the atoms, so shallow, hydrogen-like levels are missing, and such a donor or acceptor shows as charged across the gap. Nor is one in which the host breaks down at an extreme charge, by joining its anions with more holes than the parts bring or by further atoms leaving their sites, though most that have a milder charge's shape do count, as do most pairs with v_O at +2. Such states weren't searched in full. A state's energy is its cell's less the perfect cell's, with its electrons exchanged at the valence band's top and no reservoir for its atoms. Its nearest atoms are in Å from its middle. An atom's moment is the spin in its share of the cell, which can be a neighbour's dangling bond's. A small v is a vacancy.", "notes_with_values_in_HSE06_unless_they_name_another_method": ["Some of these results are doubtful; see the notes after them."], "band_gap_eV": {"HSE06": 5.69, "PBE0": 6.45, "r2SCAN": 4.59}, "binding_energies": {"at_fixed_charge": [{"reaction": "In_Hf(0) + N_O(+4) → In_Hf–N_O(+4)", "binding_eV": {"HSE06": 1.79, "PBE0": 1.79, "r2SCAN": 1.49, "r2SCAN_in_the_large_cell": 1.53}}, {"reaction": "In_Hf(-1) + N_O(+4) → In_Hf–N_O(+3)", "binding_eV": {"HSE06": 1.63, "PBE0": 1.63, "r2SCAN": 1.56, "r2SCAN_in_the_large_cell": 1.57}}, {"reaction": "In_Hf(-1) + N_O(+2) → In_Hf–N_O(+1)", "binding_eV": {"HSE06": 0.95, "PBE0": 0.95, "r2SCAN": 0.91, "r2SCAN_in_the_large_cell": 0.9}}, {"reaction": "In_Hf(-1) + N_O(-1) → In_Hf–N_O(-2)", "binding_eV": {"HSE06": -0.21, "PBE0": -0.21, "r2SCAN": -0.22, "r2SCAN_in_the_large_cell": -0.22}}], "by_fermi_level_in_HSE06": [{"fermi_level": "the host's own trapped hole's", "reaction": "In_Hf(+1) + N_O(+6) + 3 e⁻ → In_Hf–N_O(+4)", "doubt": "Undecided, since in HSE06 it would move by -0.8 eV with the rearranged states that aren't counted.", "binding_eV": {"HSE06": 1.01}}, {"fermi_level": "mid-gap", "reaction": "In_Hf(-1) + N_O(-1) → In_Hf–N_O(-2)", "binding_eV": {"HSE06": -0.21}}, {"fermi_level": "the conduction band's bottom", "reaction": "In_Hf(-1) + N_O(-1) → In_Hf–N_O(-2)", "binding_eV": {"HSE06": -0.21}}], "between_neutral_defects_in_HSE06": {"binding_eV": {"HSE06": 1.7}, "with_their_carriers_in_the_crystal": []}, "further_apart_in_r2SCAN": {"charge": -2, "about": "Some pairings beyond nearest neighbours, on the nearest pair's kinds of site, each relaxed once at its spin, with no search. A negative energy means that it's bound more strongly.", "pairings": [{"sites_apart_Å": 3.84, "energy_above_the_nearest_pair_eV": {"r2SCAN": -0.06}}, {"sites_apart_Å": 4.02, "energy_above_the_nearest_pair_eV": {"r2SCAN": -0.03}}, {"sites_apart_Å": 4.24, "energy_above_the_nearest_pair_eV": {"r2SCAN": -0.06}}, {"sites_apart_Å": 4.36, "energy_above_the_nearest_pair_eV": {"r2SCAN": -0.07}}, {"sites_apart_Å": 4.45, "energy_above_the_nearest_pair_eV": {"r2SCAN": -0.04}}, {"sites_apart_Å": 4.49, "energy_above_the_nearest_pair_eV": {"r2SCAN": 0.01}}, {"sites_apart_Å": 4.6, "energy_above_the_nearest_pair_eV": {"r2SCAN": -0.05}}, {"sites_apart_Å": 4.92, "energy_above_the_nearest_pair_eV": {"r2SCAN": -0.08}}]}}, "stable_charges_in_HSE06": [4, 3, 1, -2], "charge_transition_levels": [{"transition": "(+4/+3)", "above_valence_band_eV": {"HSE06": 0.74, "PBE0": 1.11, "r2SCAN": 0.02, "r2SCAN_in_the_large_cell": 0.03}, "below_conduction_band_in_HSE06_eV": 4.95}, {"transition": "(+3/+1)", "above_valence_band_eV": {"HSE06": 1.6, "PBE0": 1.98, "r2SCAN": 0.76, "r2SCAN_in_the_large_cell": 0.76}, "below_conduction_band_in_HSE06_eV": 4.09}, {"transition": "(+1/-2)", "above_valence_band_eV": {"HSE06": 2.1, "PBE0": 2.49, "r2SCAN": 1.31, "r2SCAN_in_the_large_cell": 1.31}, "below_conduction_band_in_HSE06_eV": 3.59}], "levels_of_metastable_charges_between": [{"transition": "(+3/+2)", "above_valence_band_eV": {"HSE06": 1.64, "PBE0": 2.01, "r2SCAN": 0.81, "r2SCAN_in_the_large_cell": 0.79}, "below_conduction_band_in_HSE06_eV": 4.05}, {"transition": "(+2/+1)", "above_valence_band_eV": {"HSE06": 1.56, "PBE0": 1.95, "r2SCAN": 0.71, "r2SCAN_in_the_large_cell": 0.72}, "below_conduction_band_in_HSE06_eV": 4.12}, {"transition": "(+1/0)", "above_valence_band_eV": {"HSE06": 2.23, "r2SCAN": 1.46}, "below_conduction_band_in_HSE06_eV": 3.45}, {"transition": "(0/-1)", "above_valence_band_eV": {"HSE06": 2.06, "r2SCAN": 1.17}, "below_conduction_band_in_HSE06_eV": 3.62}, {"transition": "(-1/-2)", "above_valence_band_eV": {"HSE06": 2.0, "r2SCAN": 1.3}, "below_conduction_band_in_HSE06_eV": 3.69}], "parts_alone": {"In_Hf": {"stable_charges_in_HSE06": [1, 0, -1], "charge_transition_levels": [{"transition": "(+1/0)", "above_valence_band_eV": {"HSE06": 0.35, "PBE0": 0.73}, "below_conduction_band_in_HSE06_eV": 5.34}, {"transition": "(0/-1)", "above_valence_band_eV": {"HSE06": 0.57, "PBE0": 0.95, "r2SCAN": 0.09, "r2SCAN_in_the_large_cell": 0.07}, "below_conduction_band_in_HSE06_eV": 5.11}]}, "N_O": {"stable_charges_in_HSE06": [6, 5, 4, 2, -1], "charge_transition_levels": [{"transition": "(+6/+5)", "above_valence_band_eV": {"HSE06": 0.22, "PBE0": 0.6, "r2SCAN": -0.72, "r2SCAN_in_the_large_cell": -0.7}, "below_conduction_band_in_HSE06_eV": 5.47}, {"transition": "(+5/+4)", "above_valence_band_eV": {"HSE06": 0.53, "PBE0": 0.91, "r2SCAN": -0.15, "r2SCAN_in_the_large_cell": -0.15}, "below_conduction_band_in_HSE06_eV": 5.15}, {"transition": "(+4/+2)", "above_valence_band_eV": {"HSE06": 1.26, "PBE0": 1.64, "r2SCAN": 0.43, "r2SCAN_in_the_large_cell": 0.42}, "below_conduction_band_in_HSE06_eV": 4.43}, {"transition": "(+2/-1)", "above_valence_band_eV": {"HSE06": 1.71, "PBE0": 2.1, "r2SCAN": 0.93, "r2SCAN_in_the_large_cell": 0.94}, "below_conduction_band_in_HSE06_eV": 3.97}], "levels_of_metastable_charges_between": [{"transition": "(+4/+3)", "above_valence_band_eV": {"HSE06": 1.31, "PBE0": 1.7, "r2SCAN": 0.51, "r2SCAN_in_the_large_cell": 0.51}, "below_conduction_band_in_HSE06_eV": 4.37}, {"transition": "(+3/+2)", "above_valence_band_eV": {"HSE06": 1.21, "PBE0": 1.58, "r2SCAN": 0.35, "r2SCAN_in_the_large_cell": 0.33}, "below_conduction_band_in_HSE06_eV": 4.48}, {"transition": "(+2/+1)", "above_valence_band_eV": {"HSE06": 1.81, "PBE0": 2.2, "r2SCAN": 1.09, "r2SCAN_in_the_large_cell": 1.09}, "below_conduction_band_in_HSE06_eV": 3.87}, {"transition": "(+1/0)", "above_valence_band_eV": {"HSE06": 1.75, "PBE0": 2.12, "r2SCAN": 0.8, "r2SCAN_in_the_large_cell": 0.82}, "below_conduction_band_in_HSE06_eV": 3.94}, {"transition": "(0/-1)", "above_valence_band_eV": {"HSE06": 1.58, "PBE0": 1.98, "r2SCAN": 0.89, "r2SCAN_in_the_large_cell": 0.9}, "below_conduction_band_in_HSE06_eV": 4.11}]}}, "states": [{"method": "HSE06", "charge": 4, "stable_for_fermi_levels_eV": [0.0, 0.74], "net_spin_μB": 0, "structure": "One In lies 0.30 Å from a 7-fold site of Hf, with 6 O at 2.05 to 2.30 Å. One N lies between the sites, with 2 O at 1.23 to 1.26 Å and 2 Hf at 2.47 to 2.70 Å. A 3-fold site of O is empty, 2.31 Å from the In and 2.22 Å from the N. Those two atoms are 3.04 Å apart. Of the host's other atoms, these have drawn apart: Hf–O from 2.14 to 2.85 Å.", "energy_eV": {"HSE06": 10307.233}, "of_which_Kumagai_Oba_correction_eV": 1.147, "nearest_atoms": ["In -0.62 -1.23 -0.89", "N 0.39 1.55 -0.16", "O 0.70 0.65 -0.94", "O 0.98 2.62 -0.43", "O -1.26 -2.53 -2.34", "O 1.27 -1.93 -0.47", "O -1.65 -2.58 0.38", "O -1.84 0.14 0.25", "O -1.46 0.11 -2.48", "Hf -1.06 1.36 1.84", "Hf 2.18 -1.50 1.35", "O 0.74 2.36 2.10", "O -0.08 0.35 3.37", "O -1.67 2.76 0.35", "O 0.74 -2.73 2.06", "Hf 2.77 1.61 -1.42", "O -1.10 2.75 -2.24", "O 2.61 0.06 2.67"], "next_state_found": {"method": "HSE06", "higher_by_eV": {"HSE06": 0.16}, "net_spin_μB": 0, "structure": "One O lies between the sites, with 1 N at 1.23 Å, 4 O at 2.13 to 2.75 Å, 1 Hf at 2.29 Å and 1 In at 2.44 Å. One In lies on a 7-fold site of Hf, with 6 O at 2.05 to 2.44 Å. One N lies between the sites, with 2 O at 1.23 Å and 1 Hf at 2.21 Å. A 3-fold site of O is empty, 1.96 Å from the O, 2.30 Å from the In and 1.47 Å from the N. A 3-fold site of O is empty, 1.10 Å from the O, 2.28 Å from the In and 2.31 Å from the N. The two empty sites are 2.79 Å apart. Of the host's other atoms, these have drawn apart: Hf–O from 2.05 to 2.70 Å."}}, {"method": "HSE06", "charge": 3, "stable_for_fermi_levels_eV": [0.74, 1.6], "net_spin_μB": 1, "structure": "One In lies on a 7-fold site of Hf, with 6 O at 2.06 to 2.26 Å. One N lies between the sites, with 2 O at 1.33 to 1.36 Å and 2 Hf at 2.43 to 2.57 Å. A 3-fold site of O is empty, 2.30 Å from the In and 2.16 Å from the N. Those two atoms are 2.93 Å apart. Its largest moments, in μB, are 0.65 on N, 0.17 on O and 0.11 on O.", "energy_eV": {"HSE06": 10307.968}, "of_which_Kumagai_Oba_correction_eV": 0.564, "nearest_atoms": ["In -0.61 -1.17 -0.91", "N 0.40 1.47 -0.14", "O 0.62 0.70 -1.20", "O 0.94 2.69 -0.42", "O -1.26 -2.52 -2.33", "O 1.24 -1.94 -0.44", "O -1.89 0.14 0.24", "O -1.65 -2.56 0.38", "Hf -1.05 1.37 1.81", "O -1.58 0.11 -2.51", "Hf 2.16 -1.48 1.36", "O -0.09 0.35 3.35", "O 0.70 2.42 2.15", "O -1.70 2.77 0.36", "Hf 2.66 1.61 -1.36", "O 0.72 -2.73 2.07", "O -1.16 2.76 -2.24", "O 2.60 0.06 2.69", "O 3.06 0.15 0.11"], "next_state_found": {"method": "HSE06", "higher_by_eV": {"HSE06": 0.18}, "net_spin_μB": 1, "structure": "One In lies on a 7-fold site of Hf, with 6 O at 2.05 to 2.33 Å. One O lies between the sites, with 1 N at 1.31 Å, 5 O at 2.24 to 2.83 Å, 1 Hf at 2.26 Å and 1 In at 2.33 Å. One N lies between the sites, with 2 O at 1.31 to 1.36 Å and 2 Hf at 2.30 to 2.55 Å. A 3-fold site of O is empty, 2.28 Å from the In, 1.92 Å from the O and 1.09 Å from the N. A 3-fold site of O is empty, 2.22 Å from the In, 1.11 Å from the O and 2.39 Å from the N. The two empty sites are 2.79 Å apart. Its largest moments, in μB, are 0.51 on N, 0.23 on O and 0.15 on O."}}, {"method": "HSE06", "charge": 2, "stable_for_fermi_levels_eV": null, "net_spin_μB": 0, "structure": "One In lies on a 7-fold site of Hf, with 6 O at 2.06 to 2.23 Å. One O lies between the sites, with 1 N at 1.42 Å, 1 Hf at 2.20 Å, 1 In at 2.23 Å and 5 O at 2.36 to 2.84 Å. One N lies 0.95 Å from a 3-fold site of O, with 2 O at 1.42 to 1.47 Å and 2 Hf at 2.17 to 2.37 Å. A 3-fold site of O is empty, 2.17 Å from the In, 1.09 Å from the O and 2.48 Å from the N.", "energy_eV": {"HSE06": 10309.603}, "of_which_Kumagai_Oba_correction_eV": 0.165}, {"method": "HSE06", "charge": 1, "stable_for_fermi_levels_eV": [1.6, 2.1], "net_spin_μB": 1, "structure": "One N lies 0.92 Å from a 3-fold site of O, with 1 O at 1.38 Å and 2 Hf at 2.14 to 2.25 Å. One In lies on a 7-fold site of Hf, with 6 O at 2.08 to 2.31 Å. Those two atoms are 3.10 Å apart. Its largest moments, in μB, are 0.77 on N and 0.12 on O.", "energy_eV": {"HSE06": 10311.166}, "of_which_Kumagai_Oba_correction_eV": -0.01, "nearest_atoms": ["N 0.39 0.39 1.45", "In -0.39 -0.39 -1.45", "O 0.22 0.82 2.75", "O 1.39 -1.34 -0.93", "O 0.77 1.26 -2.02", "O -1.08 -1.81 -2.84", "Hf -0.96 2.03 1.20", "O -1.84 0.85 -0.34", "Hf 2.22 -0.79 0.89", "O -1.47 -1.88 -0.15", "O -1.57 0.78 -3.06", "O 0.88 2.93 1.52", "O 2.84 0.75 2.23", "O 0.93 -2.25 1.55", "O -2.32 0.77 2.28"], "next_state_found": {"method": "HSE06", "higher_by_eV": {"HSE06": 0.16}, "net_spin_μB": 1, "structure": "One In lies on a 7-fold site of Hf, with 6 O at 2.06 to 2.50 Å and 1 N at 2.13 Å. One N lies 0.94 Å from a 3-fold site of O, with 1 O at 1.38 Å, 1 In at 2.13 Å and 1 Hf at 2.24 Å. Those two atoms are 2.13 Å apart. Its largest moments, in μB, are 0.79 on N and 0.12 on O."}}, {"method": "HSE06", "charge": 0, "stable_for_fermi_levels_eV": null, "net_spin_μB": 0, "structure": "One N lies between the sites, with 1 O at 1.50 Å and 3 Hf at 2.12 to 2.45 Å. One In lies on a 7-fold site of Hf, with 6 O at 2.06 to 2.29 Å. A 3-fold site of O is empty, 1.27 Å from the N and 2.27 Å from the In. Those two atoms are 3.34 Å apart.", "energy_eV": {"HSE06": 10313.401}, "of_which_Kumagai_Oba_correction_eV": 0}, {"method": "HSE06", "charge": -1, "stable_for_fermi_levels_eV": null, "net_spin_μB": 1, "structure": "One In lies on a 7-fold site of Hf, with 6 O at 2.10 to 2.50 Å and 1 N at 2.11 Å. One N lies on a 3-fold site of O, with 2 Hf at 2.10 to 2.16 Å, 1 In at 2.11 Å and 2 O at 2.60 to 2.65 Å. Those two atoms are 2.11 Å apart. Its largest moments, in μB, are 0.88 on N.", "energy_eV": {"HSE06": 10315.465}, "of_which_Kumagai_Oba_correction_eV": 0.192}, {"method": "HSE06", "charge": -2, "stable_for_fermi_levels_eV": [2.1, 5.69], "net_spin_μB": 0, "structure": "One In lies on a 7-fold site of Hf, with 1 N at 2.11 Å and 6 O at 2.11 to 2.49 Å. One N lies on a 4-fold site of O, with 1 In at 2.11 Å, 3 Hf at 2.11 to 2.15 Å and 3 O at 2.54 to 2.73 Å. Those two atoms are 2.11 Å apart.", "energy_eV": {"HSE06": 10317.466}, "of_which_Kumagai_Oba_correction_eV": 0.562, "nearest_atoms": ["In 0.36 0.69 0.72", "N -0.36 -0.69 -0.72", "Hf -1.86 -1.77 0.29", "O 2.17 -0.33 1.07", "O 1.49 2.34 0.00", "Hf 0.71 -2.16 -1.82", "Hf -1.43 0.35 -2.27", "O 1.10 1.43 2.69", "O -1.28 1.91 1.75", "O -0.83 -0.84 2.02", "O -0.90 1.97 -1.01", "O -2.71 -1.12 -1.59", "O 0.13 -0.76 -3.34", "O -0.81 -3.40 -0.88"], "next_state_found": {"method": "HSE06", "higher_by_eV": {"HSE06": 0.07}, "net_spin_μB": 0, "structure": "One In lies on a 7-fold site of Hf, with 6 O at 2.11 to 2.43 Å and 1 N at 2.18 Å. One N lies on a 4-fold site of O, with 3 Hf at 2.07 to 2.15 Å, 1 In at 2.18 Å and 2 O at 2.56 to 2.60 Å. Those two atoms are 2.18 Å apart."}}], "search": {"charges_tried": [-4, -3, -2, -1, 0, 1, 2, 3, 4, 5, 6], "r2SCAN_relaxations_in_the_small_cell": 763, "r2SCAN_relaxations_in_the_main_cell": 82, "HSE06_relaxations": 48}, "host_crystal": {"lattice": "relaxed in r²SCAN", "primitive_cell_Å": ["5.1140 0.0000 -0.0063", "0.0000 5.1815 0.0000", "-0.8642 0.0000 5.2243"], "atoms_Å": ["Hf 0.8923 0.2168 1.5230", "Hf 3.3574 4.9648 3.6950", "Hf 3.7896 2.8075 1.0828", "Hf 0.4602 2.3740 4.1351", "O -0.1845 3.8465 2.7241", "O 4.4343 1.3350 2.4938", "O 4.0022 1.2557 5.1060", "O 0.2476 3.9258 0.1120", "O 1.6318 0.8613 3.4243", "O 2.6180 4.3202 1.7937", "O 2.1859 3.4521 4.4058", "O 2.0639 1.7294 0.8121"], "static_permittivity_in_r2SCAN_xx_yy_zz": [19.8, 18.3, 15.0], "supercells": {"small": {"atoms": 96, "nearest_image_Å": 10.6}, "main": {"atoms": 144, "nearest_image_Å": 12.4, "matrix": [[-1, 2, -1], [1, 2, 1], [2, -1, -1]], "k_point": [0.23, -0.23, -0.208]}, "large": {"atoms": 288, "nearest_image_Å": 15.9}}}, "notes_on_the_results": {"notes_with_values_in_HSE06_unless_they_name_another_method": ["In_Hf(+1) has a state in which atoms of the host have joined or left their sites to take the further holes, which isn't counted. It would lie under the less positive charges for a Fermi level below 0.79 eV. The state that is given lies 0.66 eV above it.", "In_Hf(+2) has a state in which atoms of the host have joined or left their sites to take the further holes, which isn't counted. It would lie under the less positive charges for a Fermi level below 0.59 eV.", "N_O(+6) has more of the host's atoms off their sites than at -1, so its further carriers may be held by the rearranged host as much as by the defect.", "N_O(+6) has a charge correction of 3.3 eV, so its energy is less sure.", "N_O(+6) fits a point charge poorly, so its correction may be off by 0.2 eV, by a rough estimate.", "N_O(+5) fits a point charge poorly, so its correction may be off by 0.2 eV, by a rough estimate.", "In HSE06 the host traps a hole by itself, 0.10 eV from the band's edge, so a further one that a defect holds no more than 0.05 eV deeper isn't counted."]}, "run_times": ["search of many r²SCAN relaxations, four at a time, in the small cell, 13 runs (96 atoms): 1,917 to 8,875 s each on 16 vCPUs (AMD EPYC, Intel Xeon).", "r²SCAN relaxation, in the main cell, 91 runs: 72 to 542 s each on 8 vCPUs (AMD EPYC, Intel Xeon).", "HSE06 band edges, in the primitive cell (12 atoms): 17 s on 32 vCPUs (AMD EPYC).", "r²SCAN band edges, in the primitive cell, 2 runs (12 atoms): 8 to 42 s each on 32 vCPUs (AMD EPYC).", "HSE06 relaxation, in the main cell, 49 runs: 7 to 35 s each on one H100.", "r²SCAN relaxation, in the large cell: 94 s on 32 vCPUs (AMD EPYC).", "r²SCAN relaxation, in the large cell, 5 runs: 7 to 14 s each on one H100.", "PBE0 relaxation, in the main cell, 6 runs: 6 to 15 s each on one H100.", "PBE0 band edges, in the primitive cell (12 atoms): 15 s on 32 vCPUs (AMD EPYC)."]}